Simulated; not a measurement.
{"formula": "MgZn3S4", "space_group": "P-43m", "property": "point defect", "of": {"defect": "Al on Zn's site"}, "method": {"name": "HSE06 supercell at one k-point, with the atoms held where r²SCAN left them after a search in PBEsol, and corrected for its size", "program": "VASP 6.6.1, with our DFT code for the band gap and the permittivities, and pydefect 0.10.1 for the correction", "known_error": "Twenty donors' levels were 0.13 eV from measured ones on average, but the eight deeper than 0.1 eV were 0.3 off and the worst 1.2."}, "notes": ["Only the nearest neighbours are listed, so longer bonds may be left out.", "The remaining notes are on the crystal's structure and ground state.", "The gap in r²SCAN is typically 20 to 30% too narrow, by our tests."], "caution": "Some of these results are doubtful; see the notes after them.", "structure": {"cell": {"a": 5.458}, "sites": [["Mg", "1a", 0, 0, 0], ["Zn", "3c", 0, 0.5, 0.5], ["S", "4e", 0.2562, 0.2562, 0.2562]], "relaxed_in": "r²SCAN", "starting_structure": "a calculated one from the Materials Project"}, "values": {"host_band_gap_eV": 3.57, "stable_charges": [1, 0], "transition_levels": [{"charges": "+1/0", "above_valence_band_eV": 3.52, "below_conduction_band_eV": 0.05, "kind": "shallow donor"}]}, "ground_state": {"method": "r²SCAN", "program": "our DFT code", "energy_above_hull_meV_per_atom": 19, "magnetic_order": "none"}, "notes_on_the_results": {"notes": ["Charges from +1 to −3 were calculated, in a supercell of 48 atoms whose images lie 9.5 Å apart. There, at one mean-value k-point, away from Γ, VASP relaxed 15 defect structures with PBEsol, and then, with r²SCAN, the best at each charge that the defect held. A relaxation stops, often at its first step in the second functional, once it is predicted to gain under 4 meV more in the first or 8 meV in the second, and that gain is counted. One that runs out of steps may have up to 50 meV left. The size correction (after Kumagai and Oba) uses a static permittivity of 8.0.", "VASP then ran HSE06 on three of the defect's structures and on the perfect cell, with the atoms held. Those are the states that were stable in r²SCAN or might become so, and the hybrid hasn't tested any other charge. The valence-band top is the perfect cell's highest level, moved by r²SCAN's step from its k-point to the true top, and the gap of 3.6 eV is HSE06's by our DFT code.", "As the Fermi level rises through the gap, the defect's charge goes from +1 to 0. (+1/0) is shallow: no deeper state of its electron was found, and a hydrogen-like model with a calculated band mass of 0.22 free-electron masses binds it by roughly 0.048 eV. No negative state was found to be stable in the gap (though the crossing (+1/−1) lies only 0.16 eV inside the conduction band).", "Counting from the valence-band top, the study from r²SCAN's energies, in the same gap, has (+1/0) shallow, about 0.048 eV from the conduction-band bottom by a hydrogen-like model.", "At a charge of +1, it has 4 S at 2.27 Å, where Zn had 4 S at 2.34 Å.", "A shallow level's depth isn't the hybrid's own, since the model takes its mass and permittivity from the study in r²SCAN. HSE06 often makes so wide a gap too narrow, by a few tenths of an eV or, in the widest, by over 2 eV, so levels may lie further from one edge or both than is given, and one just inside the true gap may be missed."]}, "run_times": {"this_property": ["Our DFT code, r²SCAN single point (8 atoms, 54 k-points): 6 s on 4 vCPUs (AMD EPYC).", "Our DFT code, HSE06 single point with band energies (8 atoms, 54 k-points, bands at 1 k-point): 13 s on 16 vCPUs (AMD EPYC).", "Our DFT code, r²SCAN single point with band energies (8 atoms, 108 k-points, bands at 4 k-points): 4 s on 4 vCPUs (AMD EPYC).", "Our DFT code, r²SCAN DFPT Γ-point phonons, permittivity and Born charges with their ground state (8 atoms, 5×5×5 k-mesh, further k-points of its own for the field's response): 27 s on 16 vCPUs (Intel Xeon).", "pydefect, finite-size charge corrections, 22 runs: 2 to 3 s each on 4 vCPUs (Intel Xeon), summing to 49 s.", "Its runs, timed or not, include those on the perfect crystal, and the semilocal search for the defect's structures."]}}